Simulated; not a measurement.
{"formula": "Y5In3Al", "space_group": "P6_3/mcm", "property": "electric field gradients and quadrupole couplings", "method": {"name": "r²SCAN", "program": "dft", "known_error": "In our tests on 74 crystals, none a known magnet or with a U, 83 quadrupole couplings lay typically 10% from the measured ones, but small ones can be far off, and in four salts with nearly degenerate d orbitals Fe's Mössbauer splittings were mostly 1.6 to 3 times too large."}, "notes": ["The gradients are for atoms at rest. Vzz is the tensor's principal value of largest size. A coupling is the size of eQVzz/h, for the isotope's tabulated quadrupole moment Q (Stone, IAEA, INDC(NDS)-0833, 2021). A site's number counts its element's sites in the structure's order.", "Spin–orbit coupling is left out, which can move the gradients at and beside In. In our tests it moved some heavy elements' by next to nothing, and Bi's in Bi₂Se₃ by over half.", "The gradients are those of the magnetic state, whose order, uneven filling of the orbitals or slight distortion can give a site a gradient or an asymmetry that the structure's symmetry forbids. Where it makes a site's atoms differ, the largest is given. An NQR line leaves out the hyperfine field of that order, which would split it."], "caution": "Some of these results are doubtful; see the notes after them.", "values": {"sites": {"Y1": {"Vzz_1e21_V_per_m2": 0.26, "asymmetry": 0.0}, "Y2": {"Vzz_1e21_V_per_m2": -2.69, "asymmetry": 0.3}, "In": {"Vzz_1e21_V_per_m2": -11.4, "asymmetry": 0.19, "isotope": "115In", "quadrupole_coupling_size_MHz": 212, "highest_NQR_line_MHz": 35.3}, "Al": {"Vzz_1e21_V_per_m2": -0.08, "asymmetry": 0.0, "Vzz_axis": "along c (towards a neighbouring Al)", "isotope": "27Al", "quadrupole_coupling_size_MHz": 0.293, "highest_NQR_line_MHz": 0.088}}}, "structure": {"cell": {"a": 9.225, "c": 6.638}, "sites": [["Y", "4d", "1/3", "2/3", 0], ["Y", "6g", 0.2753, 0, 0.25], ["In", "6g", 0.6219, 0, 0.25], ["Al", "2b", 0, 0, 0]], "relaxed_in": "r²SCAN", "starting_structure": "a calculated one from the Alexandria database"}, "ground_state": {"method": "r²SCAN", "program": "dft", "energy_above_hull_meV_per_atom": 46, "magnetic_order": "ferromagnetic"}, "notes_on_the_results": {"notes": ["At Al, a coarser mesh of k-points changes the gradient by 7%.", "By Löwdin's projections, Al's p orbital along the axis of Vzz holds 0.70 electrons, and the two across it 0.73 each on average. These counts move charge from anions to cations, so they compare only between sites with like neighbours, and to about 0.03 electron. In our tests an imbalance of under 0.2 electron followed the gradient poorly.", "At Y1, Y2 and In, a coarser mesh of k-points may change the gradient by up to a quarter, or by 0.04 × 10²¹ V/m² where it is small.", "The remaining notes are on the crystal's structure and ground state.", "DFT often gives a metal weak moments that the real one lacks, so this one's may not be real."]}, "run_times": {"this_property": ["r²SCAN single point with electric field gradients, 2 runs (18 atoms, spin-polarised): 45 s (288 k-points) and 57 s (490 k-points) on 16 vCPUs (AMD EPYC).", "r²SCAN single point (18 atoms, 288 k-points, spin-polarised): 69 s on 16 vCPUs (AMD EPYC).", "Together these used 46 vCPU-minutes."]}}